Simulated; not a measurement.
{"formula": "YCu", "space_group": "Pnma", "property": "orbital make-up of the electronic states", "method": {"name": "r²SCAN, with Löwdin's projections of the states", "program": "our DFT code", "known_error": "In our tests on 61 crystals, our DFT code and VASP agreed within 0.05 eV on a centre and 1 point on a share nine times in ten, but another choice of orbitals often changes a share by 10 to 60% of itself, and typically moves a centre by 0.1 eV, or by 0.3 for an early metal's d and 0.7 for a metal's p."}, "notes": ["Our DFT code projects the states on free atoms' orbitals, made orthogonal by Löwdin's method, and our own script averages over energy, so counts and shares are approximate.", "A shell's centre is the mean energy of the middle 80% of its filled states, over all its element's atoms, and its marks are the means around their 10% and 90% points. Its count includes its share of the bonds, so a formally empty shell has one too.", "Energies are from the Fermi level, and states are counted down to −12 eV, or −17 for Y 4d. A shell may have gaps between its marks, so its centre is a mean and needn't be a level. Weight in a distant band can pull a mark far out, and the centre too.", "Densities of states are of both spins, and are converged to about 5%, except beside narrow peaks and in dips. Those at the Fermi level are averaged over about 0.1 eV, so beside a steep edge they take in its tail.", "The rest of the states lies in shells that aren't named, such as most elements' outer s, or in no orbital, as between the atoms. Most metals' empty p shells aren't projected on, so their neighbours' counts and shares take in part of that weight.", "The d shell of Y is wide enough to take in part of the neighbours' states, so its weight in the filled states and at the Fermi level can be too high."], "structure": {"cell": {"a": 7.19, "b": 4.484, "c": 5.33}, "sites": [["Y", "4c", 0.181, 0.25, 0.1324], ["Cu", "4c", 0.031, 0.25, 0.6219]], "relaxed_in": "r²SCAN", "starting_structure": "a calculated one from the Open Quantum Materials Database"}, "values": {"filled_shells": {"Y 4d": {"electrons_per_atom": 2.2, "centre_eV": -1.89, "lower_mark_eV": -4.2, "upper_mark_eV": -0.3}, "Cu 3d": {"electrons_per_atom": 9.7, "centre_eV": -3.44, "lower_mark_eV": -3.9, "upper_mark_eV": -2.8}}, "states_at_the_fermi_level_per_eV_per_atom": 0.62, "mean_states_per_eV_per_atom_in_ranges_from_the_fermi_level": {"−1.5 to 0 eV": 0.57, "−0.3 to 0 eV": 0.49, "0 to 0.3 eV": 0.8, "0 to 1.5 eV": 1.02}, "shares_at_the_fermi_level_percent": {"Y 4d": 66, "Cu 3d": 5, "the rest": 29}, "states_at_the_fermi_level_per_eV_per_atom_of_its_element": {"Y 4d": 0.81, "Cu 3d": 0.061}}, "ground_state": {"method": "r²SCAN", "program": "our DFT code", "energy_above_hull_meV_per_atom": 0, "magnetic_order": "none"}, "notes_on_the_results": {"notes": ["Within 1.5 eV of the Fermi level the density of states, per eV and atom and averaged over about 0.1 eV, is highest (1.37) at +0.90 eV. Within 1.5 eV of the Fermi level it is lowest (0.44) at the lower end of that range."]}, "run_times": {"this_property": ["Our DFT code, r²SCAN single point with density of states (8 atoms, 280 k-points, 1,755-point k-mesh for the density of states): 17 s on 16 vCPUs (AMD EPYC)."]}}